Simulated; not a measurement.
{"formula": "Ba8Au2O", "space_group": "C2/m", "property": "plasma frequency and Fermi velocity", "method": {"name": "r²SCAN+rVV10", "program": "The DFT code and BoltzTraP2 26.3.1", "known_error": "In our tests on 28 metals, its plasma frequencies missed the measured ones by 13% in the median and were mostly too high, most of all in the magnets Fe and FeSn, at 1.7 and 2.6 times the measured."}, "notes": ["BoltzTraP2 interpolated the bands from 922 irreducible k-points. The sums over the Fermi surface are at 300 K, without spin–orbit coupling. The plasma frequency is Drude's, unscreened. All electrons are taken to have one mean free path λ, which isn't calculated. Correlations that make electrons heavier are left out.", "These are the figures of the magnetic order that is given, and can change much with that order.", "The remaining notes are on the crystal's structure and ground state.", "r²SCAN+rVV10 can give a metal moments that are too large, or that the real one lacks, and can choose the wrong order."], "caution": "The crystal's structure or ground state is in some doubt; see the notes after the results.", "structure": {"cell": {"a": 15.217, "b": 7.906, "c": 8.125, "beta": 91.02}, "sites": [["Ba", "4i", 0.1963, 0, 0.9114], ["Ba", "4i", 0.2998, 0, 0.408], ["Ba", "8j", 0.0301, 0.2325, 0.2323], ["Au", "4i", 0.1063, 0, 0.5468], ["O", "2a", 0, 0, 0]], "relaxed_in": "r²SCAN+rVV10", "starting_structure": "a calculated one from the Alexandria database"}, "values": {"plasma_frequency_eV": 1.32, "rms_fermi_velocity_1e5_m_per_s": 2.16, "resistivity_times_mean_free_path_1e-16_ohm_m2": 65.8, "lowest_plasma_frequency_eV": 1.21, "highest_plasma_frequency_eV": 1.4, "resistivity_times_mean_free_path_along_best_axis_1e-16_ohm_m2": 57.0, "resistivity_times_mean_free_path_along_worst_axis_1e-16_ohm_m2": 84.8, "spin_polarisation_of_current_percent": -21}, "ground_state": {"method": "r²SCAN+rVV10", "program": "dft", "energy_above_hull_meV_per_atom": 65, "magnetic_order": "ferromagnetic", "kind_of_order_is_decided_in_this_method": false}, "notes_on_the_results": {"notes": ["The plasma frequency is 1.40 eV along b, 1.33 at 11° from a and 1.21 at 11° from the normal to the ab plane, with a root mean square of 1.32.", "The resistivity times λ is 57.0 × 10⁻¹⁶ Ω m² along b, 61.6 at 4° from a and 84.8 at 4° from the normal to the ab plane, with a harmonic mean of 65.8.", "The mean plasma frequency is 0.82 eV for the majority spin and 1.02 eV for the minority spin, which add in squares. In these sums the two spins have 0.26 and 0.38 states per eV and atom, with root-mean-square velocities of 2.12 and 2.18 × 10⁵ m/s. With one relaxation time, the current's spin polarisation is 21%, in favour of the minority spin.", "The remaining notes are on the crystal's structure and ground state.", "The magnetic order is undecided, since a rougher run with opposed spins, which are slight within the atomic spheres, ended near or below parallel spins and wasn't followed up."]}, "run_times": {"this_property": ["r²SCAN+rVV10 single point with band energies, 8 runs (11 atoms, 200 k-points, spin-polarised): from 73 s (bands at 46 k-points) to 1.7 min (bands at 320 k-points) on 16 vCPUs, summing to 12 min.", "BoltzTraP2, band interpolation and Boltzmann transport, 4 runs (11 atoms, 15 bands): from 5 s (46 irreducible k-points) to 9 s (922 irreducible k-points) on 4 vCPUs (Intel Xeon), summing to 27 s.", "Together these used 3.2 vCPU-hours."]}}